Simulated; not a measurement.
{"formula": "NiPd14Ag", "space_group": "Amm2", "property": "plasma frequency and Fermi velocity", "method": {"name": "r²SCAN", "program": "The DFT code and BoltzTraP2 26.3.1", "known_error": "In our tests on 28 metals, its plasma frequencies missed the measured ones by 13% in the median and were mostly too high, most of all in the magnets Fe and FeSn, at 1.7 and 2.6 times the measured."}, "notes": ["The sums over the Fermi surface are at 300 K, without spin–orbit coupling. The plasma frequency is Drude's, unscreened. All electrons are taken to have one mean free path λ, which isn't calculated. Correlations that make electrons heavier are left out.", "These are the figures of the magnetic order that is given, and can change much with that order.", "The remaining notes are on the crystal's structure and ground state.", "r²SCAN can give a metal moments that are too large, or that the real one lacks, and can choose the wrong order."], "caution": "Some of these results are doubtful; see the notes after them.", "structure": {"cell": {"a": 9.078, "b": 5.512, "c": 9.544}, "sites": [["Ni", "2a", 0, 0, 0], ["Pd", "2b", 0.5, 0, 0.1732], ["Pd", "2b", 0.5, 0, 0.6735], ["Pd", "4c", 0.2457, 0, 0.8407], ["Pd", "4c", 0.2516, 0, 0.3392], ["Pd", "4d", 0, 0.2496, 0.255], ["Pd", "4e", 0.5, 0.2492, 0.9237], ["Pd", "8f", 0.2474, 0.2471, 0.0893], ["Ag", "2a", 0, 0, 0.5044]], "relaxed_in": "r²SCAN", "starting_structure": "a calculated one from the Alexandria database"}, "values": {"plasma_frequency_eV": 4.77, "rms_fermi_velocity_1e5_m_per_s": 3.63, "resistivity_times_mean_free_path_1e-16_ohm_m2": 10.1, "lowest_plasma_frequency_eV": 3.94, "highest_plasma_frequency_eV": 5.27, "resistivity_times_mean_free_path_along_best_axis_1e-16_ohm_m2": 8.41, "resistivity_times_mean_free_path_along_worst_axis_1e-16_ohm_m2": 13.8, "spin_polarisation_of_current_percent": 23}, "ground_state": {"method": "r²SCAN", "program": "dft", "energy_above_hull_meV_per_atom": 33, "magnetic_order": "ferromagnetic"}, "notes_on_the_results": {"notes": ["The plasma frequency is 5.27 eV along b, 5.01 along c and 3.94 along a, with a root mean square of 4.77.", "The resistivity times λ is 8.41 × 10⁻¹⁶ Ω m² along b, 9.59 along c and 13.8 along a, with a harmonic mean of 10.1.", "The mean plasma frequency is 3.75 eV for the majority spin and 2.96 eV for the minority spin, which add in squares. In these sums the two spins have 0.13 and 0.86 states per eV and atom, with root-mean-square velocities of 8.00 and 2.41 × 10⁵ m/s. With one relaxation time, the current's spin polarisation is 23%, in favour of the majority spin.", "A check of the slopes at some points suggests that the interpolation makes the plasma frequency about 6% too low."]}, "run_times": {"this_property": ["r²SCAN single point with band energies, 60 runs (16 atoms, 1,008 k-points, spin-polarised): from 3.0 min (bands at 247 k-points) to 10 min (bands at 248 k-points) on 16 vCPUs, summing to 6.1 h.", "BoltzTraP2, band interpolation and Boltzmann transport, 5 runs (16 atoms, 45 bands): from 22 s (72 irreducible k-points) to 73 s (2,712 irreducible k-points) on 4 vCPUs, summing to 3.4 min.", "BoltzTraP2, band interpolation and Boltzmann transport (16 atoms, 45 bands, 7,436 irreducible k-points): 4.2 min on 32 vCPUs (AMD EPYC).", "Together these used 99 vCPU-hours."]}}